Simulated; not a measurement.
{"series": "CH3N(CH2)CH2* → CH2N(CH2)CH2* + H*, on the clean faces of conductors", "what_changes": "the face", "about": "These values are gathered from the members' own records, and the series may have further members that aren't given here. A pair of members is compared in the methods that have both. The methods disagree on it if two put it in opposite orders, each by more than any stated margin, and it's otherwise too close to tell if one is within that margin. Signs are counted likewise. A percentage is null where the mean size is within the margin. Agreement between methods doesn't show that they're right.", "quantities": [{"quantity": "the reaction's energy, in eV", "methods_and_checks": ["Plane-wave PAW DFT. rev-vdW-DF2 made the structures and vibrations, from starts that learned potentials proposed, and r²SCAN+rVV10, optB88-vdW and RPBE are single points on those structures. optB88-vdW is close kin to rev-vdW-DF2, so their agreement shows little, and RPBE has no dispersion, so it binds large fragments too weakly. A star marks what is adsorbed. Each fragment is alone in its cell on a clean face, where a film that grows is crowded and rough. Energies are electronic, with no zero-point energy unless they say so. Against 9 binding energies of H, O and small molecules on Ru, Rh and Ir, derived from measurements, the mean absolute error was 0.33 eV (29% of the mean size) in rev-vdW-DF2, 0.49 (43%) in r²SCAN+rVV10, 0.33 (29%) in optB88-vdW and 0.29 (25%) in RPBE. In rev-vdW-DF2, all of them were too strong. RPBE's error is mostly that of NH₃ and two alkanes, which it binds too weakly or not at all. In rev-vdW-DF2, 7 differences between them of over 0.2 eV (0.61 on average) were 25% off, and 100% had the right sign. So rev-vdW-DF2 missed our pass mark (0.2 eV and 25%, with differences under 50% off and 85% right in sign). Trends between faces are barely tested. No measured case had a halogen, a precursor or a large ligand, or was on Mo or a compound."], "members": [{"member": "Pt(111)", "rev-vdW-DF2": -0.32, "r²SCAN+rVV10": -0.41, "optB88-vdW": -0.26, "RPBE": -0.2}, {"member": "η₂-CuAl(001)", "rev-vdW-DF2": 0.71, "r²SCAN+rVV10": 0.83, "optB88-vdW": 0.68, "RPBE": 0.7}], "agreement": {"margin": 0.05, "all methods but RPBE": {"on_each_member's_sign": {"agree": 2, "disagree": 0}, "on_each_pair's_order": {"agree": 1, "disagree": 0}}, "all methods": {"on_each_member's_sign": {"agree": 2, "disagree": 0}, "on_each_pair's_order": {"agree": 1, "disagree": 0}}, "r²SCAN+rVV10 against rev-vdW-DF2": {"on_each_member's_sign": {"agree": 2, "disagree": 0}, "on_each_pair's_order": {"agree": 1, "disagree": 0}, "mean_difference": 0.015, "mean_absolute_difference_as_percent_of_the_mean_size": 20.4, "mean_absolute_difference_in_changes_between_members_as_percent_of_their_mean_size": 20.4}, "optB88-vdW against rev-vdW-DF2": {"on_each_member's_sign": {"agree": 2, "disagree": 0}, "on_each_pair's_order": {"agree": 1, "disagree": 0}, "mean_difference": 0.015, "mean_absolute_difference_as_percent_of_the_mean_size": 8.7, "mean_absolute_difference_in_changes_between_members_as_percent_of_their_mean_size": 8.7}, "RPBE against rev-vdW-DF2": {"on_each_member's_sign": {"agree": 2, "disagree": 0}, "on_each_pair's_order": {"agree": 1, "disagree": 0}, "mean_difference": 0.055, "mean_absolute_difference_as_percent_of_the_mean_size": 12.6, "mean_absolute_difference_in_changes_between_members_as_percent_of_their_mean_size": 12.6}}}, {"quantity": "the barrier, as the rise from the reactants to the highest of them, the top and the products, in eV", "methods_and_checks": ["Plane-wave PAW DFT. rev-vdW-DF2 made the structures and vibrations, from starts that learned potentials proposed, and r²SCAN+rVV10, optB88-vdW and RPBE are single points on those structures. optB88-vdW is close kin to rev-vdW-DF2, so their agreement shows little, and RPBE has no dispersion, so it binds large fragments too weakly. A star marks what is adsorbed. Each fragment is alone in its cell on a clean face, where a film that grows is crowded and rough. Energies are electronic, with no zero-point energy unless they say so. Against 15 barriers of small molecules on Ru, Rh, Ir and NiAl, derived from measurements (three are those of functionals that match molecular beams, one of them RPBE), the mean absolute error was 0.41 eV (46% of the mean size) in rev-vdW-DF2, 0.50 (55%) in r²SCAN+rVV10, 0.35 (39%) in optB88-vdW and 0.16 (18%) in RPBE. On average rev-vdW-DF2 put the 7 from the gas 0.56 eV (77%) too low, the 5 splittings on the surface 0.29 eV (31%) too low and the 3 recombinations 0.28 eV (22%) too high. In rev-vdW-DF2, 29 differences between them of over 0.2 eV (0.87 on average) were 58% off, and 86% had the right sign. So rev-vdW-DF2 missed our pass mark (0.2 eV and 25%, with differences under 50% off and 85% right in sign). RPBE met it. Trends between faces are barely tested. No measured case had a halogen, a precursor or a large ligand, or was on Mo or a silicide."], "members": [{"member": "Pt(111)", "rev-vdW-DF2": 0.68, "r²SCAN+rVV10": 0.69, "optB88-vdW": 0.73, "RPBE": 0.75}, {"member": "η₂-CuAl(001)", "rev-vdW-DF2": 1.39, "r²SCAN+rVV10": 1.48, "optB88-vdW": 1.39, "RPBE": 1.31}], "agreement": {"margin": 0.05, "all methods but RPBE": {"on_each_member's_sign": {"agree": 2, "disagree": 0}, "on_each_pair's_order": {"agree": 1, "disagree": 0}}, "all methods": {"on_each_member's_sign": {"agree": 2, "disagree": 0}, "on_each_pair's_order": {"agree": 1, "disagree": 0}}, "r²SCAN+rVV10 against rev-vdW-DF2": {"on_each_member's_sign": {"agree": 2, "disagree": 0}, "on_each_pair's_order": {"agree": 1, "disagree": 0}, "mean_difference": 0.05, "mean_absolute_difference_as_percent_of_the_mean_size": 4.8, "mean_absolute_difference_in_changes_between_members_as_percent_of_their_mean_size": 11.3}, "optB88-vdW against rev-vdW-DF2": {"on_each_member's_sign": {"agree": 2, "disagree": 0}, "on_each_pair's_order": {"agree": 1, "disagree": 0}, "mean_difference": 0.025, "mean_absolute_difference_as_percent_of_the_mean_size": 2.4, "mean_absolute_difference_in_changes_between_members_as_percent_of_their_mean_size": 7.0}, "RPBE against rev-vdW-DF2": {"on_each_member's_sign": {"agree": 2, "disagree": 0}, "on_each_pair's_order": {"agree": 1, "disagree": 0}, "mean_difference": -0.005, "mean_absolute_difference_as_percent_of_the_mean_size": 7.2, "mean_absolute_difference_in_changes_between_members_as_percent_of_their_mean_size": 21.1}}}]}